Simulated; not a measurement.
{"formula": "MoO3", "space_group": "Cmcm", "property": "spin–orbit splittings at the band edges", "method": {"name": "r²SCAN with spin–orbit coupling", "program": "dft", "known_error": "In our tests on 11 semiconductors with no atom heavier than tellurium, r²SCAN's split-off energies were typically 5% under the measured ones (in Carrier and Wei, arXiv:cond-mat/0403409), while its gaps are usually too narrow, and its spin splittings have had only one test against measurement (Sakano et al., arXiv:1205.3005)."}, "notes": ["The bands, and so the gap, were made self-consistent with spin–orbit coupling, with no atom moved.", "The crystal has an inversion, which with time reversal keeps every level twofold, so no band's spins are split.", "Coordinates of k are in the reciprocal axes of the conventional cell.", "The remaining notes are on the crystal's structure and ground state.", "A crystal with this formula and space group has been made, but this one began from another, predicted structure, and needn't have the same arrangement of atoms.", "The gap in r²SCAN is typically 20 to 30% too narrow, by our tests."], "caution": "The crystal's structure or ground state is in some doubt; see the notes after the results.", "structure": {"cell": {"a": 5.577, "b": 5.627, "c": 7.285}, "sites": [["Mo", "4c", 0, 0.0843, 0.25], ["O", "4a", 0, 0, 0], ["O", "8g", 0.2414, 0.2761, 0.25]], "relaxed_in": "r²SCAN", "starting_structure": "a guess, made by putting other elements into another crystal's structure, and relaxing or resizing it with learned potentials"}, "values": {"r²SCAN_gap_without_the_coupling_eV": 1.87, "r²SCAN_gap_with_the_coupling_eV": 1.85, "valence_top_at": "zone-boundary point k = (0, 1, 0)", "conduction_bottom_at": "Γ", "valence_spin_splitting_meV": 0, "valence_spin_splitting_coefficient_α_eV_Å": 0, "conduction_spin_splitting_meV": 0, "conduction_spin_splitting_coefficient_α_eV_Å": 0}, "measured": ["Measured on MoO3 (orthorhombic alpha-MoO3, Pnma): band gap 3.2 eV.", "Measured on MoO3 (Pnma): band gap 2.9 eV (crystalline)."], "ground_state": {"method": "r²SCAN", "program": "dft", "energy_above_hull_meV_per_atom": 5, "magnetic_order": "none"}, "notes_on_the_results": {"notes": ["Without the coupling, neither edge is a threefold level that lies clear of the other bands, so no split-off energy is given.", "The remaining notes are on the crystal's structure and ground state.", "The crystal lies 5 meV per atom above another structure of this formula, one built by analogy with a form of WO₃, in space group P-1."]}, "run_times": {"this_property": ["r²SCAN+SOC single point with band energies (8 atoms, 72 k-points, with a search for the band edges over many further k-points): 8 s on 16 vCPUs (AMD EPYC)."]}}